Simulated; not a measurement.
{"material": "amorphous SiO₂/largely crystalline HfO₂ with an oxide layer of 75% La and 25% Sn", "family": "dipole layers between amorphous silica and largely crystalline hafnia", "design": {"dopant": "Sn", "codopant": "La", "share": 75}, "added_cations_1e14_per_cm2": {"La": 5.44, "Sn": 1.81}, "method": "Learned potentials made this structure. NEP89 quenched the two films, and PET-MAD relaxed them, and then, with every mass set to 25 u, melted the middle of the stack at 5000 K, held it at 3200 K for 4.5 ps, cooled it to 1400 K in 9 ps and then to 100 K, and relaxed it. r²SCAN at 500 eV (PAW, Γ point, dipole correction) then relaxed it for up to 12 steps, towards 0.12 eV/Å. Atoms tagged 0 stayed where the potentials put them, and those tagged 2 moved as one body. The undoped stacks' and crystalline oxides' values were calculated beforehand in the DFT code, with the same PAW files. A threshold shift is the vacuum step of a blank, which is the same stack with a layer of HfO₂, less this stack's.", "check_against_measurements": "This method missed its check: for six elements, differences between mean shifts were 0.32 V off, where 0.25 was allowed and predicting no change gives 0.44. That supports a large change's direction, and not its size. The other quantities are unchecked. No measured shift was compared for Sn.", "limits": "There is no silicon channel, gate metal or fixed charge, and the layer was put at the interface by hand. The potentials have no explicit long-range electrostatics. PET-MAD's energies favour large dipoles more than r²SCAN's do, so it probably exaggerates differences between layers. The slab's free faces can set its gap. The melt's height is fixed by an assumed volume for each oxide, which the added thickness mostly repeats.", "note": "This is one small glass. Its step scatters from glass to glass by 0.6 to 1.2 V, depending on the layer, so only the mean of many is a prediction. A state's shares are as the DFT code divides it among the atoms, and another division would give other shares.", "zero_of_the_shifts": "The blank only adds HfO₂ to HfO₂, which should shift nothing, yet its vacuum step lies 0.26 ± 0.05 V from that of the stack with no layer, for an unknown cause. So the zero of these shifts is unsure by about that much, and those from the blank were mostly more negative than the measured ones.", "threshold_shift_of_all_cells_V": {"mean": -0.511, "standard_error": 0.065, "cells": 123, "mean_from_the_stack_with_no_layer": -0.237}, "r2SCAN": {"vacuum_step_hafnia_less_silica_eV": -0.601, "slab_gap_eV": 3.447, "highest_filled_state_shares": {"Si": 0.0, "O": 0.95, "Hf": 0.05, "La": 0.0, "Sn": 0.0}, "lowest_empty_state_shares": {"Si": 0.0, "O": 0.49, "Hf": 0.51, "La": 0.0, "Sn": 0.0}, "threshold_shift_V": -0.559, "largest_force_left_eV_per_angstrom": 0.068, "dopants": {"La": {"effective_coordination_number": 5.43, "oxygen_bond_angstrom": 2.428, "share_of_its_oxygens_on_Si": 0.19, "share_of_its_oxygens_on_Hf": 0.81}, "Sn": {"effective_coordination_number": 5.34, "oxygen_bond_angstrom": 2.036, "share_of_its_oxygens_on_Si": 0.36, "share_of_its_oxygens_on_Hf": 0.64}}, "Si_O_Si_bridges": 44, "oxygens_on_one_Si": 8, "O_O_bonds": 0}, "structure_from_the_learned_potentials": {"cell_angstrom": [10.5, 10.5, 30.0], "elements": "Si Si O O Si O Si O Si Si O O O O O O Si O O Si O O Si O O O O O Si O O O O Si O O Si Si O O Si O Si Si O O Si Si O O O O O O Si O O O O O O O Si O O Si O Si Si O O Si O O O O O O Hf O Hf O O O Hf O O O O O O O Hf O O Hf O O O Hf O Hf Hf Hf Hf O Hf O Hf Hf O Hf O O O O O Hf O O Hf Hf O O Hf Hf O O O O O O O O O Hf Hf O O O Hf O Hf Hf O O La O O Sn O La Sn O O O O O La O O La O La La", "tags": "010100001110000111011110010011111110011000011100010101100011100111101110222111122111211111221222111121221221211221212112212121111211122211211112111111111111111111111", "positions_angstrom": [[4.026, 0.804, 6.231], [8.042, 3.847, 11.943], [7.85, 9.579, 5.385], [7.702, 6.75, 9.908], [6.425, 9.243, 6.143], [7.815, 1.216, 8.599], [9.622, 6.257, 6.06], [5.628, 2.714, 8.878], [4.821, 7.937, 10.966], [2.76, 2.559, 10.654], [4.099, 3.772, 13.492], [0.784, 2.546, 5.54], [5.471, 4.987, 5.591], [0.204, 5.222, 5.36], [9.85, 6.064, 7.679], [5.291, 7.702, 9.422], [6.886, 2.041, 9.679], [1.937, 9.979, 9.719], [6.724, 6.075, 7.652], [6.324, 6.478, 9.123], [10.403, 4.402, 9.827], [3.577, 3.89, 10.268], [0.438, 4.144, 11.342], [9.876, 7.841, 5.713], [8.093, 5.905, 5.551], [4.607, 9.484, 11.362], [2.8, 4.302, 5.479], [1.184, 4.244, 7.553], [7.582, 6.894, 11.507], [6.216, 1.004, 10.719], [1.547, 6.304, 9.289], [2.156, 2.033, 9.26], [4.552, 1.796, 15.767], [4.736, 4.039, 9.156], [5.657, 5.179, 9.808], [3.598, 0.368, 7.764], [8.024, 10.09, 8.508], [1.909, 6.722, 10.822], [6.085, 7.436, 11.912], [4.524, 2.376, 6.075], [1.084, 0.961, 5.843], [5.212, 10.276, 5.759], [9.383, 9.387, 5.955], [8.708, 9.536, 11.459], [1.196, 5.559, 11.788], [3.701, 1.453, 11.283], [1.238, 4.073, 5.941], [2.177, 0.593, 8.553], [4.113, 4.438, 7.732], [10.491, 7.02, 17.494], [6.049, 7.687, 5.744], [3.472, 7.024, 11.154], [2.629, 0.649, 5.362], [7.976, 9.491, 10.006], [3.009, 1.51, 16.129], [6.734, 9.429, 7.745], [9.28, 9.691, 7.56], [1.032, 0.646, 7.431], [7.75, 3.19, 10.466], [1.5, 2.96, 11.58], [1.122, 8.04, 11.318], [10.432, 10.447, 5.262], [4.257, 4.004, 6.174], [8.072, 10.273, 12.697], [7.888, 5.469, 12.158], [1.216, 9.684, 11.164], [10.155, 10.129, 11.06], [0.467, 5.274, 8.573], [4.975, 0.553, 11.658], [9.096, 4.201, 16.401], [1.756, 10.311, 12.511], [6.55, 6.152, 6.058], [5.47, 9.722, 23.926], [7.936, 8.303, 22.584], [2.92, 9.846, 24.04], [6.881, 6.597, 20.544], [3.025, 1.85, 17.704], [0.179, 1.212, 21.994], [4.965, 3.135, 17.426], [10.443, 9.873, 24.083], [9.772, 1.299, 23.73], [3.354, 4.511, 17.281], [0.252, 8.118, 22.098], [1.837, 3.098, 20.267], [9.539, 4.636, 23.597], [1.148, 4.989, 14.945], [5.323, 4.262, 15.667], [9.551, 2.032, 19.286], [2.75, 8.21, 18.095], [4.55, 3.214, 19.557], [3.032, 6.503, 23.967], [7.96, 4.451, 22.413], [0.661, 8.088, 19.207], [0.535, 2.962, 23.876], [8.405, 6.329, 24.058], [6.692, 9.907, 22.357], [6.917, 10.214, 20.362], [6.157, 1.639, 18.121], [5.402, 4.897, 21.982], [2.502, 4.712, 19.236], [5.5, 1.247, 22.121], [3.861, 8.635, 19.896], [4.175, 8.185, 23.478], [1.865, 2.958, 22.351], [2.863, 8.49, 16.083], [2.688, 8.212, 22.064], [1.576, 9.909, 22.433], [5.431, 8.23, 18.782], [4.227, 0.999, 23.73], [7.387, 8.438, 19.346], [0.015, 4.411, 21.863], [9.597, 7.978, 23.635], [0.345, 6.389, 23.939], [4.121, 0.039, 19.807], [2.765, 4.75, 22.123], [1.648, 9.578, 20.305], [5.752, 1.689, 24.738], [5.912, 4.822, 19.975], [6.345, 4.571, 18.033], [8.622, 2.909, 24.439], [6.901, 6.277, 22.54], [9.024, 3.338, 20.607], [8.011, 0.819, 23.009], [5.155, 8.473, 21.684], [4.294, 4.886, 23.632], [3.269, 4.639, 15.057], [4.817, 8.754, 15.837], [7.833, 9.621, 17.744], [3.381, 6.612, 15.4], [3.451, 2.963, 23.801], [0.23, 9.61, 17.894], [1.604, 6.39, 20.169], [7.041, 2.885, 20.642], [5.523, 6.715, 23.914], [2.705, 1.094, 22.209], [1.658, 6.413, 22.369], [5.589, 1.399, 19.996], [0.145, 1.726, 16.542], [5.983, 4.242, 24.418], [4.255, 5.869, 19.474], [9.268, 8.61, 16.738], [8.735, 7.478, 15.133], [9.129, 5.579, 17.812], [6.812, 2.756, 23.499], [8.685, 4.876, 19.569], [5.314, 0.813, 13.211], [0.499, 0.284, 14.398], [9.668, 3.745, 12.256], [9.06, 10.187, 15.481], [0.544, 3.638, 16.294], [0.756, 4.504, 18.087], [8.343, 1.462, 17.164], [5.656, 2.69, 14.204], [8.767, 7.918, 11.962], [7.03, 1.612, 15.261], [2.196, 2.694, 15.31], [7.138, 3.15, 13.003], [7.753, 7.059, 17.658], [5.368, 6.603, 17.035], [1.02, 8.486, 15.027], [9.296, 8.037, 19.754], [6.749, 9.918, 14.601], [2.493, 0.047, 15.732], [1.206, 1.081, 19.037], [10.413, 6.78, 13.96]]}, "structure_after_r2SCAN": {"cell_angstrom": [10.5, 10.5, 30.0], "elements": "Si Si O O Si O Si O Si Si O O O O O O Si O O Si O O Si O O O O O Si O O O O Si O O Si Si O O Si O Si Si O O Si Si O O O O O O Si O O O O O O O Si O O Si O Si Si O O Si O O O O O O Hf O Hf O O O Hf O O O O O O O Hf O O Hf O O O Hf O Hf Hf Hf Hf O Hf O Hf Hf O Hf O O O O O Hf O O Hf Hf O O Hf Hf O O O O O O O O O Hf Hf O O O Hf O Hf Hf O O La O O Sn O La Sn O O O O O La O O La O La La", "tags": "010100001110000111011110010011111110011000011100010101100011100111101110222111122111211111221222111121221221211221212112212121111211122211211112111111111111111111111", "positions_angstrom": [[4.026, 0.804, 6.231], [8.04, 3.79, 11.959], [7.85, 9.579, 5.385], [7.706, 6.699, 9.923], [6.425, 9.243, 6.143], [7.815, 1.216, 8.599], [9.622, 6.257, 6.06], [5.628, 2.714, 8.878], [4.819, 7.892, 10.935], [2.774, 2.536, 10.639], [4.139, 3.532, 13.414], [0.784, 2.546, 5.54], [5.471, 4.987, 5.591], [0.204, 5.222, 5.36], [9.85, 6.064, 7.679], [5.304, 7.676, 9.394], [6.872, 2.021, 9.678], [1.832, 10.023, 9.731], [6.724, 6.075, 7.652], [6.334, 6.449, 9.127], [10.393, 4.39, 9.808], [3.577, 3.883, 10.278], [0.448, 4.118, 11.308], [9.876, 7.841, 5.713], [8.093, 5.905, 5.551], [4.581, 9.436, 11.272], [2.8, 4.302, 5.479], [1.184, 4.244, 7.553], [7.566, 6.828, 11.523], [6.208, 0.951, 10.682], [1.568, 6.279, 9.26], [2.191, 2.051, 9.218], [4.568, 1.454, 15.675], [4.729, 4.029, 9.16], [5.655, 5.162, 9.809], [3.598, 0.368, 7.764], [8.024, 10.09, 8.508], [1.913, 6.696, 10.797], [6.07, 7.395, 11.895], [4.524, 2.376, 6.075], [1.084, 0.961, 5.843], [5.212, 10.276, 5.759], [9.383, 9.387, 5.955], [8.69, 9.442, 11.516], [1.227, 5.517, 11.755], [3.705, 1.403, 11.224], [1.238, 4.073, 5.941], [2.177, 0.593, 8.553], [4.113, 4.438, 7.732], [10.454, 6.608, 17.338], [6.049, 7.687, 5.744], [3.475, 6.982, 11.125], [2.629, 0.649, 5.362], [8.125, 9.47, 9.988], [3.03, 1.17, 16.049], [6.734, 9.429, 7.745], [9.28, 9.691, 7.56], [1.032, 0.646, 7.431], [7.738, 3.154, 10.48], [1.484, 2.912, 11.54], [1.105, 8.008, 11.228], [10.432, 10.447, 5.262], [4.257, 4.004, 6.174], [7.84, 10.09, 12.661], [7.794, 5.395, 12.186], [1.241, 9.643, 11.222], [10.17, 10.096, 11.428], [0.467, 5.274, 8.573], [4.962, 0.482, 11.61], [9.126, 3.834, 16.351], [1.933, 10.182, 12.53], [6.55, 6.152, 6.058], [5.476, 9.297, 23.857], [7.942, 7.878, 22.514], [2.926, 9.421, 23.97], [6.908, 6.173, 20.475], [3.044, 1.51, 17.626], [0.2, 0.768, 21.934], [4.996, 2.753, 17.352], [10.449, 9.448, 24.013], [9.778, 0.874, 23.66], [3.386, 4.164, 17.212], [0.249, 7.677, 22.027], [1.865, 2.667, 20.206], [9.544, 4.212, 23.527], [1.136, 4.629, 14.894], [5.315, 3.942, 15.621], [9.578, 1.612, 19.25], [2.775, 7.78, 17.989], [4.56, 2.824, 19.473], [3.037, 6.078, 23.898], [7.966, 4.026, 22.343], [0.689, 7.654, 19.077], [0.541, 2.537, 23.807], [8.41, 5.904, 23.988], [6.697, 9.482, 22.287], [6.918, 9.802, 20.298], [6.162, 1.243, 18.062], [5.413, 4.465, 21.908], [2.552, 4.291, 19.186], [5.505, 0.822, 22.051], [3.847, 8.2, 19.844], [4.181, 7.76, 23.408], [1.87, 2.533, 22.281], [2.846, 8.147, 15.99], [2.693, 7.787, 21.994], [1.582, 9.484, 22.364], [5.436, 7.832, 18.744], [4.232, 0.574, 23.661], [7.38, 8.037, 19.28], [0.022, 3.995, 21.794], [9.603, 7.553, 23.565], [0.35, 5.964, 23.869], [4.116, -0.39, 19.743], [2.771, 4.325, 22.053], [1.643, 9.124, 20.216], [5.758, 1.264, 24.669], [5.958, 4.4, 19.908], [6.386, 4.176, 17.96], [8.628, 2.484, 24.369], [6.907, 5.852, 22.47], [9.033, 2.924, 20.551], [8.016, 0.394, 22.939], [5.159, 8.051, 21.615], [4.3, 4.461, 23.562], [3.255, 4.311, 14.989], [4.794, 8.417, 15.757], [7.824, 9.265, 17.714], [3.356, 6.272, 15.317], [3.457, 2.538, 23.731], [0.273, 9.195, 17.782], [1.652, 5.995, 20.086], [7.047, 2.46, 20.574], [5.529, 6.29, 23.844], [2.711, 0.669, 22.139], [1.664, 5.988, 22.3], [5.578, 0.977, 19.925], [0.198, 1.376, 16.529], [5.989, 3.817, 24.349], [4.298, 5.473, 19.411], [9.229, 8.265, 16.686], [8.65, 7.216, 15.046], [9.069, 5.214, 17.75], [6.818, 2.331, 23.429], [8.672, 4.436, 19.493], [5.288, 0.672, 13.167], [0.505, -0.028, 14.378], [9.678, 3.788, 12.246], [9.024, 9.885, 15.456], [0.58, 3.293, 16.276], [0.797, 4.121, 18.071], [8.381, 1.12, 17.127], [5.706, 2.476, 14.16], [8.78, 7.816, 11.96], [7.041, 1.399, 15.255], [2.203, 2.344, 15.234], [7.242, 3.024, 13.057], [7.706, 6.686, 17.57], [5.292, 6.222, 17.009], [1.01, 8.16, 14.908], [9.312, 7.571, 19.591], [6.655, 9.68, 14.617], [2.509, -0.297, 15.684], [1.241, 0.671, 18.963], [10.341, 6.409, 13.984]]}, "run_times": ["melt and quench of 2 cells with the learned potential PET-MAD, 64 runs (165 atoms): 2,073 to 5,273 s each on 4 vCPUs (AMD EPYC, Intel Xeon).", "r²SCAN relaxation, 128 runs (165 atoms): 131 to 2,076 s each on 16 vCPUs (AMD EPYC, Intel Xeon).", "HSE06 single point, 4 runs (165 atoms): 405 to 463 s each on 16 vCPUs (AMD EPYC)."]}